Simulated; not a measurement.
{"formula": "K2LaCeTe4", "space_group": "P2/m", "property": "band gap", "method": {"name": "HSE06, without phonons or spin–orbit coupling", "program": "dft", "known_error": "We have no test on such magnets, and in our tests on 44 magnetic insulators of 3d metals HSE06 missed the measured gap by 0.7 eV on average."}, "notes": ["Whether the gap is direct is judged in the zone of the magnetic cell, which is twice as large as the crystal's primitive cell and folds its bands.", "Spin–orbit coupling, which is left out, splits a partly filled f shell, and may change this gap markedly.", "The remaining notes are on the crystal's structure and ground state.", "r²SCAN leaves the 4f electron of trivalent Ce at the Fermi level, which can make an insulator a metal. A partly filled 4f shell has several states in r²SCAN, and a calculation can end in one that is up to 0.1 eV per atom above the lowest.", "r²SCAN+rVV10 can choose the wrong magnetic order, or give one to a crystal that really has none."], "values": {"band_gap_eV": 2.21, "gap_type": "direct", "least_direct_gap_eV": 2.21, "band_gap_with_spin_orbit_eV": null}, "structure": {"cell": {"a": 8.081, "b": 4.666, "c": 8.51, "beta": 108.45}, "sites": [["K", "1a", 0, 0, 0], ["K", "1e", 0.5, 0.5, 0], ["La", "1f", 0, 0.5, 0.5], ["Ce", "1g", 0.5, 0, 0.5], ["Te", "2m", 0.2421, 0, 0.7202], ["Te", "2n", 0.2624, 0.5, 0.281]], "relaxed_in": "r²SCAN+rVV10", "starting_structure": "a calculated one from the Alexandria database"}, "ground_state": {"method": "r²SCAN+rVV10", "program": "dft", "energy_above_hull_meV_per_atom": 0, "band_gap_eV": 1.05, "band_gap_with_spin_orbit_eV": 0.99, "magnetic_order": "antiferromagnetic"}, "notes_on_the_results": {"notes": ["HSE06 with spin–orbit coupling isn't set up here for magnets. The change that the coupling makes in r²SCAN+rVV10 would leave a gap of 2.14 eV, but what it does to this partly filled shell there needn't hold in HSE06."]}, "run_times": {"this_property": ["HSE06 single point with band energies (16 atoms, 20 k-points, bands at 8 k-points, spin-polarised): 6.4 min on 32 vCPUs (AMD EPYC)."]}}